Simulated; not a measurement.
{"formula": "Mg8V5O16", "space_group": "P1", "property": "spontaneous polarisation and its reversal", "method": {"name": "r²SCAN+U (U = 1 eV on V), with a search for a non-polar structure from which the Berry phase could be followed, at 0 K", "program": "The DFT code, with our own scripts for that search", "known_error": "The error of these figures isn't known, since our tests against measurement counted no such run."}, "notes": ["Of six far references that were found, DFT was given only the two that a learned potential, PET-OMat, chose after relaxing each itself. No value here is the potential's.", "References were sought only in the cell of the crystal's magnetic order. An antipolar order that needs a larger cell wasn't tried, and could lie far lower, even below the crystal.", "The search can miss a real ferroelectric, as in our tests it did NaNO₂, which reverses by turning its groups.", "The remaining notes are on the crystal's structure and ground state.", "In our tests on oxides, the gap in r²SCAN with a U missed measured ones by 0.5 eV on average, and was about as often too wide as too narrow.", "r²SCAN+U can choose the wrong magnetic order, or give one to a crystal that really has none."], "caution": "Some of these results are doubtful; see the notes after them.", "values": {"spontaneous_polarisation_μC_per_cm2": null, "switching_barrier_upper_bound_meV_per_atom": null, "polar_well_depth_upper_bound_meV_per_atom": null, "ideal_switching_field_upper_bound_MV_per_cm": null}, "structure": {"cell": {"a": 5.954, "b": 5.962, "c": 10.108, "alpha": 73.96, "beta": 73.41, "gamma": 60.03}, "sites": [["Mg", "1a", 0, 0, 0], ["Mg", "1a", 0.0044, 0.4961, -0.0018], ["Mg", "1a", 0.2471, 0.2569, 0.2537], ["Mg", "1a", 0.3092, 0.3134, 0.5718], ["Mg", "1a", 0.4988, 0.5007, 1.0001], ["Mg", "1a", 0.5026, 0.9949, 0.0019], ["Mg", "1a", 0.6827, 0.6863, 0.4312], ["Mg", "1a", 0.7477, 0.7479, 0.747], ["V", "1a", -0.0041, 0.0006, 0.4975], ["V", "1a", 0.2422, 0.7433, 0.2563], ["V", "1a", 0.2612, 0.7476, 0.7459], ["V", "1a", 0.7363, 0.2589, 0.2487], ["V", "1a", 0.7473, 0.2571, 0.7514], ["O", "1a", 0.103, 0.1146, 0.6259], ["O", "1a", 0.128, 0.1206, 0.1256], ["O", "1a", 0.1118, 0.6636, 0.6261], ["O", "1a", 0.1408, 0.6276, 0.1256], ["O", "1a", 0.3324, 0.8933, 0.3754], ["O", "1a", 0.3762, 0.8554, 0.8775], ["O", "1a", 0.3895, 0.3712, 0.8752], ["O", "1a", 0.3649, 0.4, 0.3653], ["O", "1a", 0.6105, 0.6247, 0.6363], ["O", "1a", 0.622, 0.613, 0.127], ["O", "1a", 0.6201, 0.143, 0.1251], ["O", "1a", 0.6634, 0.1128, 0.6239], ["O", "1a", 0.8606, 0.3747, 0.8752], ["O", "1a", 0.8803, 0.8682, 0.8767], ["O", "1a", 0.8808, 0.3408, 0.3732], ["O", "1a", 0.8709, 0.9022, 0.3731]], "relaxed_in": "r²SCAN+U (U = 1 eV on V)", "starting_structure": "a calculated one from the Materials Project"}, "ground_state": {"method": "r²SCAN+U", "program": "dft", "energy_above_hull_meV_per_atom": 44, "magnetic_order": "antiferromagnetic", "kind_of_order_is_decided_in_this_method": false}, "notes_on_the_results": {"notes": ["This run failed a check, so its figures are only in these notes, as calculated, and aren't given as values. The non-polar structure that was found is so distant that, without a firm path to it, it says little of the polar well.", "No polarisation or barrier is given. The reference is a non-polar structure halfway to the reversed crystal, but it came out with no gap, or one under 0.15 eV, which in a magnet may be a failing of the calculation. Each atom is taken straight to a nearby place of its kind in the reversed copy, so routes on which a group turns far, and most on which layers slide, aren't tried.", "Relaxed with its symmetry held, the reference has space group P-1, and came out 77.8 meV per atom above the crystal.", "With its own axes and origin, it has a = 5.965 Å, b = 6 Å, c = 9.759 Å, alpha = 79.92°, beta = 89.16° and gamma = 60.32°, with Mg at 2i (0.047, 0.4234, 0.2244), Mg at 2i (0.251, 0.4989, 0.5032), Mg at 2i (0.2569, 0.9991, 0.4991), Mg at 2i (0.4628, 0.5761, 0.7753), V at 1a (0, 0, 0), V at 2i (0.0465, 0.9181, 0.2603), V at 2i (0.4551, 0.0814, 0.7739), O at 2i (0.1005, 0.7953, 0.6243), O at 2i (0.106, 0.2832, 0.6206), O at 2i (0.173, 0.6639, 0.1396), O at 2i (0.187, 0.106, 0.1384), O at 2i (0.2872, 0.8911, 0.8642), O at 2i (0.3161, 0.3557, 0.8495), O at 2i (0.3995, 0.2045, 0.3654) and O at 2i (0.4001, 0.7135, 0.3803).", "Another reference, in space group P-1, lies 86.4 meV per atom above the crystal. It gives no polarisation, since a point on the way to it couldn't be calculated.", "The lowest reference did relax, but we give no depth for the polar well where a calculation on its route failed or is in doubt.", "The search found only far references, which take a large shear, or a shift of over 1.2 Å for some atom or 0.56 Å as a root mean square. A real crystal may well not switch by so long a route.", "With a U this crystal's electrons have several states, which weren't searched again in the reference. That could therefore lie lower, so its energy, the well's depth and the field aren't given as values. Where a reference slides back into the crystal, it is relaxed again from a symmetric filling of the orbitals, which can leave it tens of meV per atom too high.", "The remaining notes are on the crystal's structure and ground state.", "The magnetic order is undecided, since the lowest states are too close to rank with confidence."]}, "run_times": {"this_property": ["The learned potential PET-OMat, screening of polarisation-switching paths (58 atoms, 6 paths): 85 s on 4 vCPUs (AMD EPYC).", "r²SCAN+U relaxation, 6 runs (58 atoms, spin-polarised): from 3.1 min (45 k-points, 2 steps) to 45 min (36 k-points, 24 steps) on 16 vCPUs (Intel Xeon), summing to 92 min.", "r²SCAN+U single point with band energies, 2 runs (58 atoms, 72 k-points, spin-polarised): 7.6 min (bands at 76 k-points) and 12 min (bands at 155 k-points) on 16 vCPUs (Intel Xeon).", "r²SCAN+U single point with Berry-phase polarisation, 3 runs (58 atoms, 45 k-points, spin-polarised): 11 to 28 min each on 16 vCPUs, summing to 64 min.", "r²SCAN+U single point with Berry-phase polarisation, with its SCF unconverged, 2 runs (58 atoms, 45 k-points, spin-polarised): 26 to 49 min each on 16 vCPUs (Intel Xeon).", "Together these used 67 vCPU-hours."]}}